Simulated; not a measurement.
{"film": "amorphous GeS₂", "guest": "Mn", "method": "Plane-wave PAW DFT in our DFT code, at Γ, in fixed periodic cells with one added atom of the guest. Many starts were proposed by a learned potential, and r²SCAN found every structure here, with a cutoff of 330 eV, coarse grids and a held total spin. Energies are single points at those structures, with a free spin and the program's search for lower electronic states, in r²SCAN, r²SCAN+rVV10 and PBEsol at 570 eV, and in HSE06 and DD-PBE0 at 510 eV. (The cutoffs are smooth, and the program's warnings quote their upper ends, 10% higher.) Another method may prefer another site, spin or path than r²SCAN's. DD-PBE0 is PBE0 with 1/ε∞ of exact exchange, here 0.23. A full shell with a wide gap was tested for a magnetic state only in r²SCAN. There is no spin–orbit coupling, and no thermal or zero-point term. A cell's highest filled and lowest empty Kohn–Sham levels are given where they lie at the guest, shifted for its images, which can put them outside the gap.", "cells": "The film is modelled by 6 periodic cells, with no surface, which were chosen from 10 for a low energy and a wide gap. First a learned NEP potential quenched them from the melt at a median rate of about 0.5 K/ps under 0.3 GPa, and the learned PET-MAD-S 1.6 annealed those. r²SCAN, in an earlier build of our DFT code, then aged each by keeping whichever of over 100 local disturbances lowered it, and r²SCAN+rVV10 relaxed it to zero stress. This record uses 2 of them. ", "check_against_measurements": "We found no measured energy of solution or charge level to check these against. In As₂Se₃, cells with Cu, Ag or Au are stablest at −1 at mid-gap, while tracers of all three drift as about +1 in the real glass. In HSE06, +1 lies under 0.1 eV higher (4% of the gap or less). The guest's Bader charge is nearly the same at both, so the glass holds the two further electrons. Ten ions' bonds in silica, two silicate glasses and As₂Se₃ were a mean of 3.7% from those in X-ray absorption, and mostly too long, which missed our mark of 3%. The measured ions have compensating charges nearby, which these lack, and six are in a glass of another composition.", "known_errors": "Cells scatter by a median 0.14 eV, and in 10 trials another seed's first search moved the stablest energy by a mean of 0.15 eV (each about 6% of a typical one), and at worst by 0.65 eV. In cells four times as large, 9 energies at charge +1 moved by a mean of 0.02 eV (about 1%), 16 at +2 by 0.10 eV (2%), and 10 at higher charges by 0.25 eV (5%), and at worst by 0.53 eV. About a tenth of charged sites have a potential that is centred away from the guest, and can be further off. VASP's r²SCAN, at the same structures, differed from 21 energies of solution by a mean of 0.04 eV (1.5%). A search twice as hard found a site over 0.1 eV lower for 16 of 81 charges, and ended that much higher for 3. Real films have rarer and deeper sites, and other defects, than a few small cells do, and their density may differ.", "film_alone": {"atoms_in_a_cell": {"Ge": 34, "S": 68}, "density_g_per_cm3": 2.77, "r²SCAN_permittivity_at_Γ_as_a_median_of_three_cells": {"static": 6.29, "optical": 4.33}, "flaws_summed_over_these_cells": {"Ge with 2 bonds": 3, "Ge with 3 bonds": 2}}, "definitions": "An energy of solution is that of moving one atom from its own crystal (Mn started in its antiferromagnetic tetragonal (γ) form, which in r²SCAN and r²SCAN+rVV10 slides to bcc, relaxed in each semilocal method on a dense mesh), or from the vacuum, to the lowest site found in a cell. Any electrons go to or from the middle of that method's gap. A real contact sets another Fermi level, and each eV higher adds the charge × 1 eV, so a negative energy needn't mean that the metal dissolves. A charge is the whole cell's, and needn't be the guest's oxidation state. Its images are corrected by Kumagai and Oba's scheme. Charges from 0 to +4 were tried. A learned potential relaxed over 100 starts in a cell, in its voids and its bonds, and at each charge r²SCAN relaxed the lowest few and some others. The guest replaces no atom, so a slow reaction with the film could end lower. A charge has values only if r²SCAN leaves no loose electron, hole or spin in the film in at least half of the cells, though the film's own bonds may take up or give a pair of electrons. A level under 0 or over the gap lies in a band. Two of the film's atoms count as bonded up to 0.33 Å over their covalent radii's sum, unless both are Si, Ge, B or P and they share two or more N, O or C neighbours. A bond is listed as broken or made only if their distance also changes by over 0.5 Å, and a metal's contacts with metals, Si or Ge aren't listed.", "stablest_charge_at_mid-gap": {"r²SCAN": "0", "r²SCAN+rVV10": "0", "PBEsol": "0", "HSE06": "0", "DD-PBE0": "0"}, "its_mean_energy_of_solution_eV": {"from_its_crystal": {"r²SCAN": -1.78, "r²SCAN+rVV10": -1.81, "PBEsol": -0.73}, "from_the_free_atom": {"r²SCAN": -5.0, "r²SCAN+rVV10": -5.26, "PBEsol": -5.28, "HSE06": -4.5, "DD-PBE0": -4.51}}, "references'_moments_μB": {"the_free_atom": 5.0, "an_atom_of_its_crystal": {"r²SCAN": 3.7, "r²SCAN+rVV10": 3.7, "PBEsol": 0.9}}, "methods_agree_on": {"the_stablest_charge": true, "the_sign_from_its_crystal": true, "the_sign_from_the_free_atom": true}, "by_charge": {"0": {"mean_from_its_crystal_eV": {"r²SCAN": -1.78, "r²SCAN+rVV10": -1.81, "PBEsol": -0.73}, "mean_from_the_free_atom_eV": {"r²SCAN": -5.0, "r²SCAN+rVV10": -5.26, "PBEsol": -5.28, "HSE06": -4.5, "DD-PBE0": -4.51}, "r²SCAN_lowest_sites": {"cell 1": {"from_its_crystal_eV": -1.41, "film's_bonds_changed": {"broken": {"Ge–S": 1}}, "neighbours_Å": "S 2.42, S 2.50, S 2.58, S 2.69, S 2.69", "guest's_Bader_charge_e": 1.25, "cell's_moment_μB": 5.0, "guest's_Hirshfeld_moment_μB": 4.49, "highest_filled_level": {"share_on_the_guest": 0.07}, "atoms_within_3.6_Å_of_the_guest_xyz": "S 1.04 -1.86 1.17; S 1.47 -0.44 -1.98; S -1.79 1.24 1.37; S -2.12 -1.63 -0.24; S 1.44 2.26 0.28; Ge -2.66 -0.80 1.74; Ge 2.57 -2.14 -0.58; Ge -0.59 -3.36 0.30"}, "cell 2": {"from_its_crystal_eV": -2.14, "film's_bonds_changed": {"broken": {"S–S": 1}, "made": {"Ge–S": 1}}, "neighbours_Å": "S 2.41, S 2.42, S 2.47, S 2.54", "guest's_Bader_charge_e": 1.24, "cell's_moment_μB": 5.0, "guest's_Hirshfeld_moment_μB": 4.49, "atoms_within_3.6_Å_of_the_guest_xyz": "S -1.13 0.39 -2.09; S 1.08 1.60 1.46; S -1.29 -1.17 1.75; S 2.24 -1.17 -0.25; Ge 2.84 1.02 0.34; S 2.47 1.99 -1.64"}}}, "+1": {"mean_from_its_crystal_eV": {"r²SCAN": -0.92, "r²SCAN+rVV10": -0.95, "PBEsol": -0.03}, "mean_from_the_free_atom_eV": {"r²SCAN": -4.14, "r²SCAN+rVV10": -4.41, "PBEsol": -4.58, "HSE06": -3.52, "DD-PBE0": -3.54}, "r²SCAN_lowest_sites": {"cell 1": {"from_its_crystal_eV": -0.67, "charge_correction_in_that_eV": 0.24, "film's_bonds_changed": {"broken": {"Ge–S": 1}}, "neighbours_Å": "S 2.45, S 2.45, S 2.46, S 2.51, Ge 2.54", "guest's_Bader_charge_e": 1.18, "cell's_moment_μB": 4.0, "guest's_Hirshfeld_moment_μB": 4.11, "lowest_empty_level": {"share_on_the_guest": 0.17}, "atoms_within_3.6_Å_of_the_guest_xyz": "S 1.18 2.14 0.17; S 1.25 -0.59 -2.03; S -2.08 0.62 1.15; S 0.70 -2.15 1.09; Ge -1.00 -2.30 -0.37; Ge 2.35 -2.36 -0.65"}, "cell 2": {"from_its_crystal_eV": -1.17, "charge_correction_in_that_eV": 0.25, "film's_bonds_changed": {"broken": {"S–S": 1}, "made": {"Ge–S": 1}}, "neighbours_Å": "S 2.39, S 2.43, S 2.46, S 2.51", "guest's_Bader_charge_e": 1.25, "cell's_moment_μB": 4.0, "guest's_Hirshfeld_moment_μB": 4.44, "atoms_within_3.6_Å_of_the_guest_xyz": "S 1.05 1.63 1.40; S -1.10 0.47 -2.12; S -1.32 -1.14 1.73; S 2.22 -1.16 -0.24; Ge 2.83 1.04 0.32; S 2.49 1.99 -1.68"}}}, "+2": {"mean_from_its_crystal_eV": {"r²SCAN": 0.03, "r²SCAN+rVV10": -0.01, "PBEsol": 0.9}, "mean_from_the_free_atom_eV": {"r²SCAN": -3.19, "r²SCAN+rVV10": -3.46, "PBEsol": -3.65, "HSE06": -2.77, "DD-PBE0": -2.77}, "r²SCAN_lowest_sites": {"cell 1": {"from_its_crystal_eV": 0.27, "charge_correction_in_that_eV": 0.85, "film's_bonds_changed": "none", "neighbours_Å": "S 2.43, S 2.50, S 2.53, S 2.61, S 2.98", "guest's_Bader_charge_e": 1.29, "cell's_moment_μB": 5.0, "guest's_Hirshfeld_moment_μB": 4.54, "lowest_empty_level": {"share_on_the_guest": 0.34}, "atoms_within_3.6_Å_of_the_guest_xyz": "S -2.23 -0.45 -0.85; S 0.24 2.48 -0.20; S -0.28 -0.41 2.48; S 2.39 -0.48 -0.93; S 0.05 -2.92 -0.59; Ge 2.27 -2.73 -0.57"}, "cell 2": {"from_its_crystal_eV": -0.22, "charge_correction_in_that_eV": 0.84, "film's_bonds_changed": {"made": {"Ge–S": 1}}, "neighbours_Å": "S 2.44, S 2.51, S 2.53, S 2.56", "guest's_Bader_charge_e": 1.29, "cell's_moment_μB": 5.0, "guest's_Hirshfeld_moment_μB": 4.54, "atoms_within_3.6_Å_of_the_guest_xyz": "S 0.20 -2.26 -0.91; S -1.09 1.32 -1.83; S -1.59 -1.06 1.65; S 2.41 0.57 -0.67; S 1.87 0.32 2.60; S -0.28 3.27 0.80; Ge -2.25 -2.70 -0.09"}}}}, "charges_with_no_value": {"+3": "In r²SCAN a hole lies in the film, or in a new bond between its anions, in most or all of the cells.", "+4": "In r²SCAN a hole lies in the film, or in a new bond between its anions, in most or all of the cells."}, "doubts": ["Some of these results are doubtful; see the notes after them."], "notes_on_the_results": {"doubts": ["No lower charge than the stablest was tried.", "At charge 0 in cell 1, the guest binds to or undoes a flaw of the cell's own (Ge with 2 bonds), which may hold some of the charge, and may be rarer in a real film.", "At charge 0 in cell 2, the guest binds to or undoes a flaw of the cell's own (Ge with 3 bonds), which may hold some of the charge, and may be rarer in a real film.", "At charge +1 in cell 1, the guest binds to or undoes a flaw of the cell's own (Ge with 2 bonds), which may hold some of the charge, and may be rarer in a real film.", "At charge +1 in cell 2, in r²SCAN, r²SCAN+rVV10, PBEsol and HSE06, a hole lies in the film, or in a new bond between its anions.", "At charge +1 in cell 2, the guest binds to or undoes a flaw of the cell's own (Ge with 3 bonds), which may hold some of the charge, and may be rarer in a real film.", "At charge +2 in cell 1, the guest binds to or undoes a flaw of the cell's own (Ge with 2 bonds), which may hold some of the charge, and may be rarer in a real film.", "At charge +2 in cell 2, the guest binds to or undoes a flaw of the cell's own (Ge with 3 bonds), which may hold some of the charge, and may be rarer in a real film."]}, "run_times": ["the guest's starting places, by geometry alone, 2 runs: 8 to 11 s each on 4 vCPUs (AMD EPYC 9755).", "relaxations with a learned potential, and not DFT, 20 runs (103 atoms): 5 to 26 s each on one shared H100.", "relaxations at each charge, in r²SCAN at the searches' cutoff, in our DFT code, 2 runs (103 atoms): 267 to 346 s each on one H100.", "single points in r²SCAN, then r²SCAN+rVV10, then PBEsol, with the search for lower states, in our DFT code, 8 runs (102 to 103 atoms): 80 to 712 s each on 8 vCPUs (AMD EPYC, AMD EPYC 9755).", "single points in HSE06, then DD-PBE0, with the search for lower states, in our DFT code, 2 runs (102 atoms): 15 to 22 s each on one H200.", "single points in HSE06, then DD-PBE0, with the search for lower states, in our DFT code, 6 runs (103 atoms): 38 to 47 s each on one H100.", "relaxations of the film with the guest taken out, in r²SCAN at the searches' cutoff, in our DFT code, 2 runs (102 atoms): 347 to 446 s each on 4 vCPUs (AMD EPYC 9755).", "single points in r²SCAN, with the search for lower states, in our DFT code, 2 runs (102 atoms): 176 to 272 s each on 8 vCPUs (AMD EPYC 9755).", "the free atom in r²SCAN, in our DFT code (1 atoms): 28 s on 8 vCPUs (AMD EPYC).", "the free atom in r²SCAN+rVV10, in our DFT code (1 atoms): 37 s on 8 vCPUs (AMD EPYC).", "the free atom in PBEsol, in our DFT code (1 atoms): 21 s on 8 vCPUs (AMD EPYC).", "the free atom in HSE06, in our DFT code (1 atoms): 31 s on 8 vCPUs (AMD EPYC).", "the free atom in DD-PBE0, in our DFT code (1 atoms): 36 s on 8 vCPUs (AMD EPYC).", "the guest's own crystal, relaxed in r²SCAN, in our DFT code (2 atoms): 22 s on 8 vCPUs (AMD EPYC).", "the guest's own crystal, relaxed in r²SCAN+rVV10, in our DFT code (2 atoms): 30 s on 8 vCPUs (AMD EPYC).", "the guest's own crystal, relaxed in PBEsol, in our DFT code (2 atoms): 14 s on 8 vCPUs (AMD EPYC)."]}